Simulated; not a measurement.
{"formula": "ZrPt5Si", "space_group": "P4/mmm", "property": "band gap", "method": {"name": "HSE06, without phonons or spin–orbit coupling", "program": "dft", "known_error": "In our tests HSE06 closed several narrow gaps, of up to 0.3 eV, and an optical one of 0.75 eV. A zero can also be false where the real crystal has a lower symmetry."}, "structure": {"cell": {"a": 4.004, "c": 6.945}, "sites": [["Zr", "1a", 0, 0, 0], ["Pt", "1c", 0.5, 0.5, 0], ["Pt", "4i", 0, 0.5, 0.2909], ["Si", "1d", 0.5, 0.5, 0.5]], "relaxed_in": "r²SCAN", "starting_structure": "a guess, made by putting other elements into another crystal's structure, and relaxing or resizing it with learned potentials"}, "values": {"band_gap_eV": 0.0, "band_gap_with_spin_orbit_eV": null}, "ground_state": {"method": "r²SCAN", "program": "dft", "energy_above_hull_meV_per_atom": 0, "band_gap_eV": 0.0, "band_gap_with_spin_orbit_eV": 0.0, "magnetic_order": "none"}, "notes_on_the_results": {"notes": ["HSE06 with spin–orbit coupling wasn't run, since so plain a metal would have no gap with it either."]}, "run_times": {"this_property": ["HSE06 single point with band energies (7 atoms, 128 k-points, bands at 4 k-points): 55 s on 16 vCPUs (AMD EPYC)."]}}